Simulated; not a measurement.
{"property": "core-level binding energies and their shifts (XPS)", "surface": "β-Si₃N₄(0001) with 6.0 NH₂ and 6.0 NH per nm²", "species": "What this step leaves on the surface.", "step": "First ligand exchange, on β-Si₃N₄(0001) with 6.0 NH₂ and 6.0 NH per nm²: Zr(NMe₂)₄ binds at N–H and loses NMe₂ as HNMe₂", "equation": "N–H* + Zr(NMe₂)₄ → N–Zr(NMe₂)₃* + HNMe₂", "notation": "A star marks what is bound to the surface. NMe₂ is dimethylamido.", "molecules": ["Zr(NMe₂)₄, tetrakis(dimethylamido)zirconium (TDMAZ)", "HNMe₂, dimethylamine"], "structure_from": "r²SCAN+rVV10 in our DFT code relaxed it, after a search with a learned potential. In that functional the step's energy is -0.67 eV, where a negative one is downhill. That doesn't show that the step occurs, and the product may have lower forms.", "series": ["Core levels after a step on several surfaces: Zr(NMe₂)₄ binds at X–H and loses NMe₂ as HNMe₂, changing the surface", "Core levels after a step on β-Si₃N₄(0001) with 6.0 NH₂ and 6.0 NH per nm²: M(NMe₂)₄ binds at N–H and loses NMe₂ as HNMe₂, changing the central atom M", "Core levels after a step on β-Si₃N₄(0001) with 6.0 NH₂ and 6.0 NH per nm²: ZrL₄ binds at N–H and loses L as HL, changing the ligand L", "Core levels after a step on β-Si₃N₄(0001) with 6.0 NH₂ and 6.0 NH per nm²: a precursor of Zr binds at N–H and loses NMe₂ as HNMe₂, changing the rest of the precursor", "Core levels after a step on β-Si₃N₄(0001) with 6.0 NH₂ and 6.0 NH per nm²: Zr(NMe₂)₄ loses one NMe₂ after another, the first as it arrives from the gas, changing the number of ligands already lost"], "slab": "The slab was cut from the bulk crystal, with five atomic planes. Its lowest layers are held at the bulk's places, and their cut bonds are capped with H. Its top was annealed with the learned potential PET-MAD-S 1.6, and r²SCAN+rVV10 then chose among several forms. Here its cell has 45 Si, 72 N, 62 H, Zr and 6 C in all, on 1.50 nm², which makes 0.67 of the added species per nm². The crystal's own narrow channels run straight through the slab, to its held back.", "definition": "A binding energy is the energy that takes one electron out of that atom's core shell, with the other electrons relaxed and the nuclei held, as in the main line of an X-ray photoelectron spectrum (XPS). It counts from the clean face's vacuum level, with the substrate's own lines held where they are on the clean face, as spectra are aligned in practice. A measured spectrum counts from the sample's Fermi level, and so lies several eV lower, so it's the distances between the lines here, the substrate's included, that compare with one. A shift is this line less the other, so that a positive one is a higher binding energy. Its initial-state part is the change in the depth of the shell's Kohn–Sham level without a hole, and its final-state part is the rest, which is negative where the hole is better screened. Satellites, multiplets and vibrations are left out.", "method": "Plane-wave PAW DFT in VASP 6.6.1, in r²SCAN, HSE06 and PBEsol, all on that one structure, with a cutoff of 450 eV, real-space projectors, Gaussian smearing of 0.05 eV, the Γ point, and the Coulomb kernel cut off across the vacuum. The PAW files are Si_GW, N_GW, H, Zr_sv and C. Each energy is the difference of two self-consistent total energies, with and without the hole (ΔSCF). The hole is spherical and has no spin, and the rest of the core is frozen. The runs have no spin. The electron leaves the slab. Our own classical correction turns the thin slab, with a hole in every cell, into a thick solid with one hole. It treats the hole as a charge in a layered dielectric (after Komsa and Pasquarello, Phys. Rev. Lett. 110, 095505, 2013), whose permittivity is the slab's own answer to a field in r²SCAN. With a hole the bands' fillings are held, with few or no empty bands, so VASP's warnings of too few bands and of their order are expected. The energy is minimised until a step gains under 3 meV, or for at most 16 steps (twice, if those still gain over 30), in PBEsol from the ground state's orbitals, and then in each other functional from the last one's. That aims at the state which grows out of the ground state, though where the hole pulls an empty level down, electrons can drift into it. Charges are Bader's, from critic2, and count the hole's own. They're only a rough guide to a shift, since a hole makes its atom's basin swell, and the border between two atoms of one element moves easily. So a species' gain of Bader electrons overstates what the hole draws from the slab, most of all where its atom is bonded to the surface. A bond here is a distance within about 0.4 Å of the sum of two covalent radii.", "scale": "The calculation gives only differences, so each functional is made to match one measured line of each element, which no shift depends on: Zr 3d5/2 at 178.8 eV from the Fermi level in zirconium (as given by the X-Ray Data Booklet), with HSE06 made to match r²SCAN on ZrCl4 gas instead; N 1s at 405.52 eV in NH3 gas (as given by Jana and Herbert, 2023); C 1s at 290.84 eV in CH4 gas (as given by Wang and Chong, 2025); Si 2p3/2 at 107.1 eV in SiH4 gas (our estimate from the 107.3 eV that Ozaki et al., 2016 give for Si 2p, which we take for the doublet's centre). ", "known_errors": "Our lab check was on OH, water and small molecules on oxides, half of them on TiO₂. r²SCAN missed 14 measured shifts between two lines of one element in one sample by 0.30 eV on average, or 11% of their mean size (HSE06 by 0.31 eV and PBEsol by 0.29 eV), and by 1.1 at most, and had the right sign in 14 of the 14 of 0.2 eV or more. It missed 4 distances between lines of unlike elements by 0.34 eV on average, or 0.16% (HSE06 by 0.26 eV and PBEsol by 0.53 eV), and by 0.5 at most. That met our own marks. It had no case like this one, with such a species on this sort of substrate, so these values' errors may be larger. A transition metal's own line in a compound is less sure: r²SCAN missed 6 measured shifts of Ti, Cr, Fe and Co between gases by 0.45 eV on average, or 18% (HSE06 by 0.30 eV). The scale of Zr is set in a metallic crystal, and carries over to other materials less well. On such scales r²SCAN's binding energies of gases were off from measurements by -0.1 to +0.1 eV for Sn, -1.2 to -0.3 eV for Ti, -1.1 to -0.3 eV for Cr, +0.3 to +0.4 eV for Fe and +0.2 to +0.9 eV for Co (at most 0.3%), and no other element was tested. A distance between such a line and another element's has that error too, and shifts between like compounds should be surer. On the molecules by which we chose the PAW files, r²SCAN's shifts differed on average from those of all-electron PySCF, whose whole core relaxes, by 0.05 eV for Zr (2%; 4 molecules; 0.05 eV in the final-state part alone), 0.04 eV for N (1%; 8 molecules; 0.02 eV in the final-state part alone), 0.05 eV for C (1%; 10 molecules; 0.03 eV in the final-state part alone) and 0.18 eV for Si (7%; 6 molecules; 0.11 eV in the final-state part alone). In tests on a few insulators and semiconductors, a line moved by 0.03 eV on average and 0.16 at most with the holes twice as far apart, at the same coverage (21 holes, in PBEsol); by 0.03 eV on average and 0.10 at most with a thicker slab (9 holes, in PBEsol); by 0.01 eV on average and 0.08 at most with a finer k-mesh (15 holes, in PBEsol); by 0.03 eV on average and 0.13 at most with a cutoff of 600 eV and exact projectors (9 holes, in r²SCAN). Between our thin slabs of one compound, the distance of the substrate's own lines from each other varies by up to about 0.4 eV (0.7 in SrTiO₃). No shift of a surface species from a free molecule was checked against measurements, and such a one also has the error of the face's vacuum level. The lines are for this coverage, and include the field of the species in the other cells. In three PBEsol tests outside metals, a quarter of the coverage moved a line by 0.14 to 0.37 eV, or 14 to 27% of the species' change to the vacuum level. A line also depends on its structure: bonds 0.02 Å shorter moved one molecule's Hf 4f by 0.22 eV.", "substrate": {"about": "Its own lines are of a hole on one atom near the clean slab's middle, which is only 4 Å under its outermost atoms, moved by their initial-state shifts to the mean of that element's atoms there.", "binding_energy_eV": {"Si 2p3/2": {"r²SCAN": 104.67, "HSE06": 104.68, "PBEsol": 104.55}, "N 1s": {"r²SCAN": 400.42, "HSE06": 400.44, "PBEsol": 400.55}}, "standard_deviation_of_those_atoms'_levels_in_r²SCAN_eV": {"Si": 0.05, "N": 0.1}, "electronic_permittivity_in_the_slab's_middle_in_r²SCAN": 4.1, "change_of_the_vacuum_level_from_the_clean_face's_in_r²SCAN_eV": 0.6}, "lines": [{"line": "Zr 3d5/2", "atom": "Zr1", "which_is": "Zr in C6H18N3Zr, bonded to 3 N, and to 2 N of the surface", "atoms_like_it_with_itself": 1, "bond_lengths_ang": {"N": [2.08, 2.08, 2.14], "surface N": [2.14, 2.65]}, "height_over_the_clean_face's_outermost_heavy_atom_ang": 1.6, "binding_energy_eV": {"r²SCAN": 184.18, "HSE06": 184.18, "PBEsol": 183.86}, "shifts": [{"from": "free Zr(NMe2)4's Zr bonded to 4 N", "eV": {"r²SCAN": -1.04, "HSE06": -1.04, "PBEsol": -1.07}, "initial-state_part_in_r²SCAN_eV": -0.14, "final-state_part_in_r²SCAN_eV": -0.9}], "in_r²SCAN": {"bader_charge_without_and_with_the_hole_e": [2.4, 2.31], "species'_gain_of_bader_electrons_with_the_hole": 0.36, "correction_for_the_hole's_images_already_included_eV": 2.41}}, {"line": "N 1s", "atom": "N2", "which_is": "N in C6H18N3Zr, bonded to 2 C and Zr", "atoms_like_it_with_itself": 3, "bond_lengths_ang": {"C": [1.45, 1.45], "Zr": [2.14]}, "hydrogen_bonds": ["accepted from N, 2.13 Å from the H"], "height_over_the_clean_face's_outermost_heavy_atom_ang": 2.5, "binding_energy_eV": {"r²SCAN": 401.21, "HSE06": 401.24, "PBEsol": 401.39}, "shifts": [{"from": "the substrate's own line", "eV": {"r²SCAN": 0.79, "HSE06": 0.8, "PBEsol": 0.84}, "initial-state_part_in_r²SCAN_eV": 0.53, "final-state_part_in_r²SCAN_eV": 0.26}, {"from": "free Zr(NMe2)4's N bonded to 2 C and Zr", "eV": {"r²SCAN": -1.63, "HSE06": -1.64, "PBEsol": -1.62}, "initial-state_part_in_r²SCAN_eV": -0.8, "final-state_part_in_r²SCAN_eV": -0.83}], "in_r²SCAN": {"bader_charge_without_and_with_the_hole_e": [-1.3, -1.21], "species'_gain_of_bader_electrons_with_the_hole": 0.16, "range_of_the_like_atoms'_initial-state_shifts_from_this_one_eV": [-0.18, 0.14], "correction_for_the_hole's_images_already_included_eV": 2.46}}, {"line": "C 1s", "atom": "C3", "which_is": "C in C6H18N3Zr, bonded to 3 H and N", "atoms_like_it_with_itself": 6, "bond_lengths_ang": {"H": [1.09, 1.1, 1.1], "N": [1.45]}, "height_over_the_clean_face's_outermost_heavy_atom_ang": 3.2, "binding_energy_eV": {"r²SCAN": 289.17, "HSE06": 289.18, "PBEsol": 289.16}, "shifts": [{"from": "free Zr(NMe2)4's C bonded to 3 H and N (the mean of 8 such atoms, at 290.89 eV in r²SCAN, which lie from 290.81 to 290.98)", "eV": {"r²SCAN": -1.72, "HSE06": -1.74, "PBEsol": -1.7}, "initial-state_part_in_r²SCAN_eV": -0.88, "final-state_part_in_r²SCAN_eV": -0.84}], "in_r²SCAN": {"bader_charge_without_and_with_the_hole_e": [0.35, -0.77], "species'_gain_of_bader_electrons_with_the_hole": 0.12, "range_of_the_like_atoms'_initial-state_shifts_from_this_one_eV": [-0.08, 0.31], "correction_for_the_hole's_images_already_included_eV": 2.53}}, {"line": "N 1s", "atom": "N4", "which_is": "surface N bonded to 2 H and Si, and to Zr of the species", "atoms_like_it_with_itself": 1, "bond_lengths_ang": {"H": [1.01, 1.02], "Si": [1.76], "species Zr": [2.65]}, "height_over_the_clean_face's_outermost_heavy_atom_ang": 0.2, "binding_energy_eV": {"r²SCAN": 402.55, "HSE06": 402.59, "PBEsol": 402.51}, "shifts": [{"from": "the substrate's own line", "eV": {"r²SCAN": 2.13, "HSE06": 2.15, "PBEsol": 1.96}, "initial-state_part_in_r²SCAN_eV": 1.42, "final-state_part_in_r²SCAN_eV": 0.71}], "in_r²SCAN": {"bader_charge_without_and_with_the_hole_e": [-1.62, -1.44], "correction_for_the_hole's_images_already_included_eV": 2.21}}, {"line": "N 1s", "atom": "N5", "which_is": "surface N bonded to H and Si, and to Zr of the species", "atoms_like_it_with_itself": 1, "bond_lengths_ang": {"H": [1.01], "Si": [1.7], "species Zr": [2.14]}, "hydrogen_bonds": ["accepted from N, 2.23 Å from the H"], "height_over_the_clean_face's_outermost_heavy_atom_ang": 0.1, "binding_energy_eV": {"r²SCAN": 400.12, "HSE06": 400.17, "PBEsol": 400.27}, "shifts": [{"from": "the substrate's own line", "eV": {"r²SCAN": -0.3, "HSE06": -0.27, "PBEsol": -0.28}, "initial-state_part_in_r²SCAN_eV": -0.3, "final-state_part_in_r²SCAN_eV": 0.0}], "in_r²SCAN": {"bader_charge_without_and_with_the_hole_e": [-1.8, -1.48], "correction_for_the_hole's_images_already_included_eV": 2.24}}], "agreement_of_the_functionals": {"shifts_whose_sign_they_agree_on": 6, "shifts_whose_sign_they_disagree_on": 0, "their_mean_span": "0.06 eV, or 5% of the shifts' mean size"}, "clean_face's_top_atoms'_binding_energies_in_r²SCAN_eV": ["N bonded to 2 H and Si, 0.0 Å deep: 402.16", "N bonded to H and 2 Si, 1.5 Å deep: 400.95", "N bonded to 3 Si, 1.2 Å deep: 400.59", "N bonded to 3 Si, 2.9 Å deep: 400.64"], "structure": {"about": "In Å, with z along the outward normal. The atoms with lines are numbered, and the rest of the species and the slab's nearest atoms follow.", "cell_ang": [[13.158, 0.0, 0.0], [-6.579, 11.395, 0.0], [0.0, 0.0, 24.0]], "atoms": ["Zr1 0.00 0.00 0.00", "N2 -1.19 -1.53 0.90", "C3 -0.65 -2.68 1.60", "N4 -2.19 0.48 -1.41", "N5 1.54 0.11 -1.48", "C 2.89 -0.89 1.15", "N 1.55 -0.40 1.34", "C 1.28 -0.22 2.75", "H 3.64 -0.17 1.52", "H 3.06 -1.83 1.70", "H 3.09 -1.08 0.10", "H 1.37 -1.16 3.31", "H 0.27 0.17 2.91", "H 1.99 0.49 3.20", "C -2.63 -1.52 1.09", "H 0.43 -2.74 1.47", "H -1.09 -3.63 1.25", "H -0.85 -2.63 2.68", "H -3.08 -0.58 0.77", "H -3.14 -2.34 0.56", "H -2.88 -1.64 2.15", "C 0.71 2.74 1.20", "N -0.39 1.89 0.78", "C -1.65 2.35 1.31", "H 1.65 2.39 0.78", "H 0.57 3.78 0.87", "H 0.81 2.76 2.29", "H -2.45 1.65 1.08", "H -1.61 2.47 2.40", "H -1.93 3.34 0.90", "H 2.47 0.44 -1.28", "H -2.82 -0.29 -1.20", "H -2.72 1.33 -1.27", "Si 1.29 -0.74 -2.93", "Si -1.46 0.38 -3.00", "H -0.73 -2.86 -0.70", "H -0.45 4.82 -0.73", "H 0.29 1.73 -2.38", "H 3.43 -2.76 -1.38", "H -3.87 -3.82 -1.24", "H -0.72 3.28 -1.30", "N -0.44 -0.99 -2.79", "N -0.50 4.23 -1.55", "N -0.47 1.77 -3.06", "H -3.31 -2.19 -2.21", "H -0.83 -4.38 -1.44", "N -0.57 -3.41 -1.55", "H 3.44 2.09 -2.34", "N 1.95 -2.31 -3.03", "N 1.78 0.02 -4.42", "N -4.83 -3.70 -1.53", "H -5.03 0.84 -2.33", "H -7.50 -0.52 -1.38", "N -2.41 0.43 -4.43"]}, "run_times": ["the ground state of a slab in VASP, in PBEsol and then r²SCAN and then HSE06, with its answer to a field (186 atoms): 3,744 s on 16 vCPUs (AMD EPYC).", "a core hole of a slab in VASP, in PBEsol and then r²SCAN and then HSE06, 5 runs (186 atoms): 910 to 1,440 s each on 16 vCPUs (AMD EPYC)."]}